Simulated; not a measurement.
{"formula": "Mn2P2O7", "space_group": "C2/m", "property": "the electronic and static permittivities, Born charges and optical vibrations at Γ", "method": {"name": "the dielectric response, starting from the crystal as relaxed in PBE0", "program": "our DFT code", "run_in": "PBE0", "as_run": ["Our DFT code calculated the response to a field and the vibrations at Γ by perturbation theory in PBE0, for the relaxed crystal, in its magnetic order. The force constants come from a coarser k-mesh than usual, on which soft polar vibrations come out too soft."], "by_quantity": ["birefringence: PBE0, of the electrons alone, at long wavelengths; in size", "refractive index: PBE0, of the electrons alone, at long wavelengths"], "in_general": "Perturbation theory gives the electronic permittivity and, except in most magnets, the Born charges. Where it can't take the ground state's functional, another stands in. Harmonic vibrations give the ions' part. Against measurements, r²SCAN's electronic permittivity was typically 5% off (HSE06's 2%), at worst 31% high or 66% low, and the top frequency 3%. Across 120 crystals, r²SCAN's static permittivity was typically 4% off below 20, and 21% above. Our DFT code gives the electrons' response and force constants. A repeat uses VASP. Our own scripts take slopes where runs give only forces or Berry phases, impose symmetry and sum rules, find the modes, and apply Gonze and Lee's formulas."}, "notes": ["Our DFT code calculated the response to a field and the vibrations at Γ by perturbation theory in PBE0, for the relaxed crystal, in its magnetic order. The force constants come from a coarser k-mesh than usual, on which soft polar vibrations come out too soft."], "values": {"electronic_permittivity": 2.88, "static_permittivity": 9.4, "refractive_index": 1.698, "birefringence": 0.024, "lowest_optical_vibration_at_Γ_in_cm⁻¹": 95, "highest_vibration_at_Γ_without_the_longitudinal_shift_in_cm⁻¹": 1124, "highest_vibration_at_Γ_with_the_longitudinal_shift_in_cm⁻¹": 1231}, "structure": {"cell": {"a": 6.642, "b": 8.595, "c": 4.564, "beta": 102.84}, "sites": [["Mn", "4g", 0, 0.3098, 0], ["P", "4i", 0.2156, 0, 0.408], ["O", "2c", 0, 0, 0.5], ["O", "4i", 0.373, 0, 0.7058], ["O", "8j", 0.2243, 0.1468, 0.2252]], "relaxed_in": "PBE0", "starting_structure": "a calculated one from the Materials Project"}, "notes_on_the_results": {"notes": ["Electronic permittivity ε∞, with the ions held: 2.89 along b, and from 2.84 to 2.92 in the plane of a and c, with a mean of 2.88. Well below the gap and above the vibrations, the mean gives a refractive index of 1.698, and the birefringence is 0.024.", "Born charges in e, as means over directions: Mn +2.48, P +3.93 (principal values +3.63, +3.89 and +4.27), O1 −2.08 (principal values −4.26, −1.02 and −0.96), O2 −1.82 (principal values −2.72, −1.51 and −1.24), O3 −1.77 (principal values −2.63, −1.57 and −1.12).", "Static permittivity, with the ions free and the cell held: 7.51 along b, and from 7.55 to 13.1 in the plane of a and c, with a mean of 9.40. Of the 6.52 that the ions add to the mean, 2.46 comes from the vibration at 142 cm⁻¹ (kinetic energy 55% Mn and 36% O), 0.97 from that at 246 cm⁻¹ (53% Mn and 38% O) and 0.55 from that at 290 cm⁻¹ (52% O and 39% Mn). The lowest vibration that adds 0.1 or more is at 95 cm⁻¹ (89% O), and adds 0.37. The polar vibrations' mean frequency, weighted by what each adds and taken over inverse squares, is 172 cm⁻¹.", "Optical vibrations at Γ, without the longitudinal shift, run from 95 to 1124 cm⁻¹, and number 30. The lowest one's kinetic energy is 89% O, and the highest one's 92% O. With the field that a long polar wave brings, the highest frequency in any direction is 1231 cm⁻¹, and that vibration's kinetic energy is 59% O and 41% P."]}, "run_times": {"this_calculation": ["Our DFT code, PBE0 DFPT Γ-point phonons with their ground state (22 atoms, 20 k-points, spin-polarised): 39 min on 32 vCPUs (AMD EPYC).", "Our DFT code, PBE0 single point (22 atoms, 12 k-points, spin-polarised): 23 s on 16 vCPUs (Intel Xeon).", "Our DFT code, PBE0 DFPT permittivity and Born charges with their ground state (22 atoms, 12 k-points, spin-polarised): 11 min on 16 vCPUs (Intel Xeon).", "Together these used 24 vCPU-hours."]}}